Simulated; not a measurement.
{"formula": "LiPbP", "space_group": "R-3m", "property": "refractive index and optical absorption", "method": {"name": "r²SCAN with spin–orbit coupling, by independent particles, with the shift that would give HSE06's gap without the coupling, and without excitons, local fields or phonons", "program": "dft", "known_error": "In our tests it missed 15 measured gaps of compounds of Tl, Pb or Bi by 0.4 eV on average, mostly too low, and eight refractive indices were 4% too high."}, "notes": ["Each transition is smeared by 0.1 eV, which limits how well an onset is placed.", "Local fields would lower the index and the absorption most for light polarised perpendicular to its layers. In our tests on four layered semiconductors, that index less the one within the layers was 0.2 to 0.6 too high, so a large birefringence may be half the real one, and a small one many times too small or of the wrong sign.", "The remaining notes are on the crystal's structure and ground state.", "Without spin–orbit coupling, the gap in r²SCAN+rVV10 of a compound of Pb, Bi or Po can be far wider than the real one, as it is in PbTe and Bi₂Te₃."], "caution": "Some of these results are doubtful; see the notes after them.", "values": {"refractive_index_at_long_wavelengths": 3.78, "electronic_permittivity": 14.3, "refractive_index_at_589_nm": 4.31, "refractive_index_at_589_nm_by_polarisation": {"across c": 4.62, "along c": 3.63}, "birefringence_at_long_wavelengths": 0.11, "birefringence_at_589_nm": 0.994, "abbe_number": null, "onset_of_direct_absorption_at_1_per_μm_eV": 0.7, "onset_above_band_gap_eV": 0.38, "onset_of_direct_absorption_at_10_per_μm_eV": 1.58, "direct_absorption_at_589_nm_per_μm": 22, "efficiency_of_an_ideal_solar_cell_0.5_μm_thick_by_direct_absorption_percent": 4.8}, "structure": {"cell": {"a": 4.13, "c": 27.668}, "sites": [["Li", "6c", 0, 0, 0.1962], ["Pb", "6c", 0, 0, 0.3847], ["P", "6c", 0, 0, 0.1034]], "relaxed_in": "r²SCAN+rVV10", "starting_structure": "a guess, made by putting other elements into another crystal's structure, and relaxing or resizing it with learned potentials"}, "ground_state": {"method": "r²SCAN+rVV10", "program": "dft", "energy_above_hull_meV_per_atom": 0, "magnetic_order": "none"}, "notes_on_the_results": {"notes": ["Every transition is moved up by 0.12 eV, which without the coupling would make the least direct gap 0.52 eV, as in HSE06. The coupling narrows r²SCAN's least direct gap by 0.20 eV, to 0.20 eV, which the shift makes 0.31 eV. The band gap is taken as 0.31 eV too, since the change in r²SCAN's would leave the one in HSE06 at 0.32 eV, above that direct gap.", "Direct absorption that is under 1 per μm, but can still matter in a thick piece, begins at the least direct gap of 0.31 eV.", "Some polarisation reaches 1 per μm at 0.47 eV, and at 0.75 eV all of them do, a spread of 0.27 eV. By axis, it is first reached at 0.75 eV across c and 0.47 eV along c.", "Up to 7 eV, the mean ε₂, smoothed by 0.1 eV, has a peak of 23 at 3.6 eV.", "Light of 589 nm lies above the direct gap, so the index there is the real part of a complex one, which we haven't tested and which can change fast with the wavelength. The mean index rises by 0.0662 from 656 to 486 nm, for an Abbe number of 50.1, which doesn't count, since the crystal absorbs at or near those wavelengths.", "Sunlight (AM1.5G) offers 68.8 mA/cm² above the band gap of 0.31 eV, of which a film 500 nm thick on a mirror, with no reflection at its front, absorbs 60.8. With only the radiative loss of a perfect absorber with that gap, a film's efficiency would be 4.8%.", "Without the coupling, by the same functional and shift, absorption would reach 1 per μm at 0.98 eV, which is 0.57 eV above its band gap of 0.41 eV; the spread between polarisations would be 0.37 eV; at 589 nm the absorption would be 14 per μm and the index 4.28; a film's efficiency would be 7.9%.", "The onsets share the error of HSE06's gap. In our tests on 27 semiconductors to which it gave under 1 eV, HSE06 missed the measured gap by 0.2 eV on average."]}, "run_times": {"this_property": ["r²SCAN single point, 2 runs (6 atoms): 4 s (338 k-points) and 6 s (100 k-points) on 4 vCPUs (Intel Xeon).", "r²SCAN single point with band energies, 3 runs (6 atoms, 200 k-points): from 7 s (bands at 105 k-points) to 8 s (bands at 33 k-points) on 4 vCPUs (Intel Xeon), summing to 22 s.", "HSE06 single point with band energies, 2 runs (6 atoms, 121 k-points): 12 s (bands at 4 k-points) and 12 s (bands at 3 k-points) on 16 vCPUs (Intel Xeon).", "r²SCAN+SOC single point with band energies (6 atoms, 121 k-points, with a search for the band edges over many further k-points): 7 s on 16 vCPUs (Intel Xeon).", "r²SCAN+SOC ground state and band symmetries (6 atoms, 6×6×6 k-mesh): 10 s on 16 vCPUs (Intel Xeon).", "r²SCAN+SOC single point with independent-particle optics (6 atoms, 392 k-points, 25,088-point k-mesh for the optics, 98 bands): 7.3 min on 16 vCPUs (Intel Xeon).", "r²SCAN single point with independent-particle optics (6 atoms, 392 k-points, 25,088-point k-mesh for the optics, 49 bands): 48 s on 16 vCPUs (Intel Xeon).", "r²SCAN single point with independent-particle optics (6 atoms, 338 k-points, 169-point k-mesh for the optics, 49 bands, k·p interpolation between the k-points): 20 s on 4 vCPUs (Intel Xeon).", "Together these used 2.4 vCPU-hours."]}}